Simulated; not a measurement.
{"formula": "Sc6Al2N", "space_group": "Fm-3m", "property": "surface energy and work function", "of": {"face": "(1 1 0)", "terminations": ["4 Sc, with Sc2Al2N at 1.57 Å beneath it as cut", "Sc2Al2N, with 4 Sc at 1.57 Å beneath it as cut"]}, "method": {"name": "r²SCAN on a slab", "program": "dft", "known_error": "In our r²SCAN tests on four faces of Fe and Ni, work functions were 0.25 to 1.0 eV too low, and Fe's mean surface energy matched measurement; other magnets' are untested."}, "notes": ["The slab was started in the crystal's magnetic order, and no other was tried at the face.", "The surface stress is rough: in our test on one face of a metal, it went from 0.8 to 1.9 N/m with the mesh and the thickness.", "The slab's two sides differ, so its energy and stress are their means, and any pair of numbers is in the order of the terminations.", "The slab is bare and stoichiometric. A learned potential (PET-OMat) chose its cut and starting positions, from which r²SCAN relaxed it, with its middle held. A reconstruction may have been missed, and no other thickness was tried."], "caution": "The crystal's structure or ground state is in some doubt; see the notes after the results.", "structure": {"cell": {"a": 8.867}, "sites": [["Sc", "24e", 0.2454, 0, 0], ["Al", "8c", 0.25, 0.25, 0.25], ["N", "4a", 0, 0, 0]], "relaxed_in": "r²SCAN", "starting_structure": "a calculated one from the Alexandria database", "slab": {"atoms": 36, "thickness_A": 12.5, "surface_cell": {"a": 6.27, "b": 8.87, "gamma": 90.0}}}, "values": {"mean_surface_energy_J_per_m2": 1.63, "work_function_eV": [3.16, 3.37], "mean_tensile_surface_stress_averaged_over_directions_N_per_m": 1.1, "outer_atoms_move_out_from_slab_middle_A": [{"Sc": -0.02}, {"Sc": 0.18, "Al": -0.26, "N": -0.15}]}, "ground_state": {"method": "r²SCAN", "program": "dft", "energy_above_hull_meV_per_atom": 50, "magnetic_order": "ferromagnetic", "kind_of_order_is_decided_in_this_method": false}, "notes_on_the_results": {"notes": ["The cut breaks 21.6 Sc–Al (3.14 Å), 21.6 Sc–Sc (3.08 to 3.19 Å) and 3.6 Sc–N (2.18 Å) bonds per nm², for the two new faces together.", "Another cut of this face gives 1.57 J/m².", "The remaining notes are on the crystal's structure and ground state.", "The magnetic order is undecided, since the lowest states are too close to rank with confidence. DFT often gives a metal weak moments that the real one lacks, so this one's may not be real."]}, "run_times": {"this_property": ["The learned potential PET-OMat, first guess at the structure, which DFT may not use (9 atoms): 8 s on 4 vCPUs (AMD EPYC).", "The learned potential PET-OMat, screening and relaxations of candidate slabs, 3 runs (at most 96 atoms): from 18 s (1 face) to 62 s (7 faces) on 16 vCPUs, summing to 1.8 min.", "r²SCAN relaxation in a fixed cell (18 atoms, 36 k-points, spin-polarised, cell with vacuum, 4 steps): 28 s on 16 vCPUs (AMD EPYC).", "r²SCAN relaxation in a fixed cell (27 atoms, 36 k-points, spin-polarised, cell with vacuum, 5 steps): 3.3 min on 4 vCPUs (Intel Xeon 6975P-C).", "r²SCAN single point (18 atoms, 81 k-points, spin-polarised, cell with vacuum): 41 s on 4 vCPUs (AMD EPYC 9R45).", "r²SCAN single point, 3 runs (36 atoms, 63 k-points, spin-polarised, cell with vacuum): 2.2 to 8.4 min each on 16 vCPUs, summing to 14 min.", "r²SCAN single point, 5 runs (9 atoms, spin-polarised): from 95 s (1,215 k-points) to 6.4 min (1,323 k-points) on 4 vCPUs, summing to 17 min.", "r²SCAN single point (27 atoms, 81 k-points, spin-polarised, cell with vacuum): 5 s on one H100 GPU.", "r²SCAN single point (9 atoms, 1,323 k-points, spin-polarised): 1.8 min on 16 vCPUs (AMD EPYC).", "r²SCAN relaxation in a fixed cell, 2 runs (36 atoms, 30 k-points, spin-polarised, cell with vacuum): 91 s (5 steps) and 4.3 min (4 steps) on 16 vCPUs (Intel Xeon).", "Together these used 7.9 vCPU-hours and 5 s of an H100.", "These runs were for 4 cuts of its faces together."]}}